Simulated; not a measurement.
{"formula": "KPtO3", "space_group": "R-3", "property": "relaxed structure and formation energy", "method": {"name": "r²SCAN", "program": "our DFT code", "known_error": "On oxides and halides in our tests, it missed measured formation enthalpies by 0.07 eV per atom and volumes by 1% on average. Its competing phases and elements may have used any of our builds. Put on one zero, their energies agreed within 0.13 meV per atom in nine of ten, but about one magnetic run in fifty ended in another state."}, "notes": ["A learned potential took the relaxation's first steps, and DFT finished it. No distortion of lower symmetry was looked for, except any that an order of spins or orbitals brings, so the crystal may be unstable against one.", "The hull is built from a list of measured and predicted phases of these elements, in the same method. Most of those were relaxed by a learned potential and then loosely by DFT, which in a few left the potential's cell as it was.", "In our tests the cohesive energies of 22 transition metals missed by 0.4 eV per atom on average, and a compound carries its elements' errors in proportion.", "The formation energy is relative to bcc K, fcc Pt and O₂ molecules.", "Without a U, r²SCAN can turn an insulating oxide or halide with moments into a metal.", "The magnetic orders were compared without spin–orbit coupling, which is strong on Pt, and can change which is lowest.", "r²SCAN can give a metal moments that are too large, or that the real one lacks, and can choose the wrong order."], "caution": "Some of these results are doubtful; see the notes after them.", "structure": {"cell": {"a": 5.351, "c": 17.954}, "sites": [["K", "6c", 0, 0, 0.1444], ["Pt", "6c", 0, 0, 0.3343], ["O", "18f", 0.0029, 0.3851, 0.9396]], "relaxed_in": "r²SCAN", "before_relaxation": {"source": "a calculated one from the Open Quantum Materials Database", "space_group": "R-3", "cell": {"a": 5.406, "c": 17.667}, "sites": [["K", "6c", 0, 0, 0.1429], ["Pt", "6c", 0, 0, 0.3347], ["O", "18f", 0.003, 0.3876, 0.9376]]}}, "values": {"formation_energy_eV_per_atom": -0.94, "energy_above_hull_meV_per_atom": 49, "cohesive_energy_eV_per_atom": 3.95, "band_gap_eV": 0.0, "states_at_fermi_level_per_eV_per_atom": 0.07, "unenhanced_sommerfeld_coefficient_mJ_per_K2_per_mol_of_atoms": 0.17, "density_g_per_cm3": 6.31, "volume_Å3_per_atom": 14.84, "magnetic_order": "ferromagnetic", "kind_of_order_is_decided_in_this_method": false, "net_moment_μB_per_formula_unit": 1.0, "formation_energy_with_spin_orbit_eV_per_atom": -0.967, "band_gap_with_spin_orbit_eV": 0.0, "states_at_fermi_level_with_spin_orbit_per_eV_per_atom": null, "dimensions_of_bonding": 3, "is_polar": false, "nearest_neighbours_Å": {"Pt–O": 1.99, "K–O": 2.55}, "neighbours": {"K": "6 O (3 at 2.55 and 3 at 2.84 Å)", "Pt": "6 O at 1.99 Å [PtO₆ octahedron, angles 78 to 97°]", "O": "2 Pt at 1.99 Å (102° apart) and 2 K at 2.55 and 2.84 Å"}, "shortest_distances_of_other_pairs_Å": {"Pt–Pt": 3.09, "K–K": 3.19, "K–Pt": 3.41}, "lowest_mixture_of_other_formulas": [{"formula": "K2Pt3O7", "space_group": "Pnma", "share_of_atoms": 0.8, "formation_energy_eV_per_atom": -1.0, "structure_is_by_analogy": true}, {"formula": "KO2", "space_group": "Immm", "share_of_atoms": 0.2, "formation_energy_eV_per_atom": -0.945, "structure_is_by_analogy": true}], "energy_above_that_mixture_meV_per_atom": 49}, "notes_on_the_results": {"notes": ["The values with spin–orbit coupling rest on a further run, with no atom moved and the spins started along c. All the others leave it out. In our tests on six compounds, our DFT code and VASP differed by 0.01 eV per atom on average in the coupling's effect on the formation energy. The states vary steeply with energy near the Fermi level, so their average can be far from the density at that level itself.", "The states at the Fermi level are averaged over about 0.1 eV. Its bands overlap so little that this average may be what gives it most of them, so they and the Sommerfeld coefficient are only rough.", "Through its 6 O, Pt shares edges with 3 Pt. That count leaves out K.", "Learned potentials relaxed some other structures of this formula and put them higher, and DFT didn't calculate them. The nearest is in space group Pm-3m, and is estimated to lie about 280 meV per atom higher.", "The relaxed crystal is itself among the listed phases, one from OQMD.", "The magnetic order is undecided, since the lowest states are too close to rank with confidence.", "The Pt ions lie on a symmetry axis and, by a rough count from the net moment, may have their d level partly filled, and no run started from a Jahn–Teller distortion that alternates from ion to ion. So r²SCAN could have missed a gap that needs such a distortion, or an order of the orbitals or charges.", "It has no gap, as the valence and conduction bands overlap, by at least 0.09 eV.", "With spin–orbit coupling it has no gap, as the valence and conduction bands, of both spins together, overlap by at least 0.19 eV. Without it there is none, as they overlap by at least 0.09 eV. The two overlaps come from different k-points, so a change in them needn't all be the coupling's."]}, "run_times": {"relaxation_and_ground_state": ["The learned potential PET-MAD, first guess at the structure, which DFT may not use (10 atoms): 10 s on 4 vCPUs (Intel Xeon).", "Our DFT code, r²SCAN single point, 5 runs (10 atoms): from 10 s (196 k-points, light settings) to 23 s (200 k-points, spin-polarised, light settings) on 4 vCPUs (Intel Xeon), summing to 82 s.", "Our DFT code, r²SCAN single point, 10 runs (spin-polarised): from 4 s (20 atoms, 98 k-points, light settings) to 46 s (40 atoms, 64 k-points, light settings) on 16 vCPUs, summing to 3.2 min.", "Our DFT code, r²SCAN relaxation (10 atoms, 245 k-points, spin-polarised, 5 steps): 6 s on 16 vCPUs (AMD EPYC).", "Our DFT code, r²SCAN single point (10 atoms, 196 k-points, spin-polarised, light settings): 1.9 min on 4 vCPUs (Intel Xeon).", "Our DFT code, r²SCAN single point with band energies, 4 runs (10 atoms, 648 k-points, spin-polarised): from 6 s (bands at 15 k-points) to 39 s (bands at 266 k-points) on 16 vCPUs, summing to 59 s.", "Our DFT code, r²SCAN single point with density of states (10 atoms, 196 k-points, 1,568-point k-mesh for the density of states, spin-polarised): 20 s on 16 vCPUs (Intel Xeon).", "Our DFT code, r²SCAN+SOC single point with density of states (10 atoms, 196 k-points, 1,568-point k-mesh for the density of states): 23 s on 16 vCPUs (AMD EPYC).", "Our DFT code, r²SCAN+SOC single point with band energies (10 atoms, 196 k-points, bands at 16 k-points): 22 s on 16 vCPUs (Intel Xeon).", "Together these used 1.7 vCPU-hours."]}}